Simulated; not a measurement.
{"fragment": "CoCl2", "formula": "CoCl2", "covered_by": "Cl*, 10 in the cell, or 8.5 a nm²", "face": "CoSi(100)", "about": "Part of a network of reactions for the thermal atomic layer deposition of CoSi on itself. The slab was cut from the crystal at rev-vdW-DF2's lattice (a = 4.419 Å), and is 7.5 Å thick, with its lowest 50% of atoms held and Co and Si outermost. In rev-vdW-DF2 it had the lowest surface energy, by only 1 to 3%, of 29 endings of 6 low-index faces that aren't polar, each in its smallest cell, at chemical potentials midway between those of the film's equilibria with its two neighbouring solids. In rev-vdW-DF2's tests of this slab with Cl, CO and an adatom, a finer k-mesh than the energies' moved an energy of adsorption by up to 0.008 eV (0.5%), a wider cell (where the site was the same) by 0.005 eV (0.3%), and more held layers by 0.01 eV (0.7%), where the percentages are of those energies' mean size. The clean slab has no moment in rev-vdW-DF2, but r²SCAN+rVV10 has a magnetic state that is 20 meV an atom lower, which isn't used.", "method": "Plane-wave PAW DFT in our DFT code. rev-vdW-DF2 made the structures and vibrations, from starts that learned potentials proposed, and r²SCAN+rVV10, optB88-vdW and RPBE are single points on those structures. optB88-vdW is close kin to rev-vdW-DF2, so their agreement shows little. RPBE has no dispersion, so it binds large fragments too weakly, to the slab and to each other. A star marks what is adsorbed. Energies are electronic, with no zero-point energy unless they say so. PET-MAD ran with D3 dispersion. The slab is Co48Si48, with its lowest 48 atoms held, in a cell of 1.17 nm² by 30 Å, with a dipole correction. Its k-mesh is 2×2 shifted for structures and 3×3 for energies, which are extrapolated from a Gaussian smearing of 0.2 eV. Each energy had a search for lower electronic states. rev-vdW-DF2's also tested for a magnet, and the other methods have spin only where it found one. In a bond or a structure the slab's atoms are marked (s) and the layer's (l), and z is from the slab's highest atom under the layer alone. Atoms count as bonded within 1.22 times the sum of their covalent radii plus 0.1 Å, and hollows of different stacking aren't told apart. Wavenumbers are with the slab held still, so by the reduced mass the stretch of a bond to one of its atoms is too low, by up to about half where that atom is much the lighter. The layer is held still too, so the stretch of a heavy atom's bond to one of its light atoms can be several times too low. The layer's copies are spectators, and whatever the equation names is added to them. Every structure has that same count, which stay whole on the slab but are arranged anew, and its energy is taken against the layer alone, as its own search arranged it, which needn't be the lowest way. What is added can squeeze the spectators into the rest of a small cell, which can cost more than on a wide face at this coverage. Only a metal atom that is added, bare or in a complex, may bond to spectators, and not if one of its ligands is their like. Any other bond to one counts as another species, and so as another step. Whether such a layer would form, or last at a process's temperature, isn't tested here.", "the_layer_alone_in_rev-vdW-DF2": {"copies_by_their_bonds": {"Cl to 1 Co and 1 Si": 8, "Cl to 1 Si": 2}, "it_rebuilds_the_face": "It moves atoms of the slab by up to about 1.1 Å."}, "known_errors": ["Against 9 binding energies of H, O and small molecules on Ru, Rh and Ir, derived from measurements, the mean absolute error was 0.33 eV (29% of the mean size) in rev-vdW-DF2, 0.49 (43%) in r²SCAN+rVV10, 0.33 (29%) in optB88-vdW and 0.29 (25%) in RPBE. In rev-vdW-DF2, all of them were too strong. RPBE's error is mostly that of NH₃ and two alkanes, which it binds too weakly or not at all. In rev-vdW-DF2, 7 differences between them of over 0.2 eV (0.61 on average) were 25% off, and 100% had the right sign. So rev-vdW-DF2 missed our pass mark (0.2 eV and 25%, with differences under 50% off and 85% right in sign). Trends between faces are barely tested. No measured case had a halogen, a precursor or a large ligand, or was on Mo or a compound.", "In all 26 whole reactions that were checked against tabulated enthalpies (of metal halides, carbonyls and RuO₄), all four methods put the way from the gaseous precursor to the film too far uphill, by a mean 1.6 to 1.9 eV a molecule (47% to 57% of the mean size). Their spread doesn't show this error, and how it's shared among the steps is unknown.", "That check is of clean faces. Among spectators only two values were checked, water's binding among O on Ru and CO's barrier to burning among O on Rh (with 0.44 of a layer, against the measured 0.5), and the mean absolute error was 0.18 eV (20% of the mean size) in rev-vdW-DF2, 0.33 (37%) in r²SCAN+rVV10, 0.18 (21%) in optB88-vdW and 0.27 (30%) in RPBE. These are too few for a pass.", "A lower arrangement may exist. A fragment that is no step's reactant has seldom had such a start.", "Of 161 random states and tops on covered faces, a search twice as long from another seed found one lower by over 0.1 eV for 29 (18%), by 1.12 eV at most, and only a higher one for 25. It found one for 1 of the 2 that had none.", "In 14 random cases with no spin in the narrower cells, VASP's r²SCAN+rVV10 gave the saddles' heights over their two ends within 0.008 eV of this program's on average (1.0% of their mean size), and 0.04 eV at worst."], "search": "The learned potential PET-MAD relaxed 112 starts, and then 64 changes to the lowest. The starts brought the free molecule down onto the layer or into a hole in it, or took its poses from the clean face, so a lower form may lie behind a barrier. Some were set aside, as it bonded to a spectator (78 starts); one of the slab's atoms left its site (2 starts); a spectator rose out of contact with the slab (2 starts). Another learned potential relaxed the lowest again. DFT relaxed 6 of the proposed structures.", "reaction": "CoCl2(g) → CoCl2*", "its_energy_eV": {"covered": {"rev-vdW-DF2": -0.89, "r²SCAN+rVV10": -0.09, "optB88-vdW": -0.77, "RPBE": 1.01, "range": "1.90 eV, 275% of their mean size (0.80 eV without RPBE)", "signs": "differ, but only by RPBE's"}, "clean": {"rev-vdW-DF2": -3.98, "r²SCAN+rVV10": -3.44, "optB88-vdW": -3.85, "RPBE": -2.61}}, "rise_from_the_clean_face_eV": {"rev-vdW-DF2": 3.08, "r²SCAN+rVV10": 3.35, "optB88-vdW": 3.08, "RPBE": 3.62, "range": "0.54 eV, 16% of their mean size (0.27 eV without RPBE)", "signs": "agree"}, "in_rev-vdW-DF2": {"bonded": "Co to 3 Co and 2 Si; Cl to 1 Co", "bonded_on_the_clean_face": "Co to 3 Co and 2 Si; Cl to 1 Co (×2)", "bonds_to_the_slab_Å": {"Co1–Si(s)": [2.29, 2.29], "Co1–Co(s)": [2.57, 2.61, 2.77], "Cl3–Co(s)": [2.17]}, "own_bonds_Å": {"Co1–Cl2": 2.17, "Co1–Cl3": 2.21}, "bader_charge_e": -0.49, "bader_charges_e": {"Co1": 0.35, "Cl2": -0.46, "Cl3": -0.38}, "work_function_eV": {"the_layer_alone": 5.66, "with_it": 6.05}, "moment_of_the_cell_μB": 1.23, "wavenumbers_cm-1": "77 105 126 153 169 179 259 312 347", "to_the_nearest_spectators_Å": ["Cl2–Cl(l) 3.04", "Cl3–Cl(l) 3.06", "Cl3–Cl(l) 3.10"], "structure_Å": "Co1 0.00 0.00 0.46; Cl2 0.77 -0.02 2.50; Cl3 -1.98 -0.52 1.31; Co(s) 0.40 -1.40 -1.65; Si(s) -0.65 0.85 -1.56; Si(s) 2.02 0.07 -0.63; Co(s) 1.02 2.26 -0.76; Co(s) -2.10 -0.86 -0.83; Cl(l) 3.40 -0.57 1.08; Cl(l) -1.36 -3.52 1.43; Cl(l) -5.08 -0.46 1.29"}, "doubts": ["Some of these results are doubtful; see the notes after them."], "notes_on_the_results": {"doubts": ["CoCl2*, with the layer, moves an atom of the slab by about 1.26 Å, so it doesn't simply lie on the face as that was cut.", "CoCl2* has a moment, but r²SCAN+rVV10 would make the whole slab a magnet. So that method ran without spin, and its energy includes rev-vdW-DF2's change with spin, of -0.05 eV.", "In rev-vdW-DF2 1 of 6 starts of CoCl2* didn't stay as they were. The lowest of those bonded to a spectator, or changed or pushed off one, 0.41 eV below the given state, which may be short-lived."]}, "run_times": ["a search for a fragment's layers with the learned potential PET-MAD (114 atoms): 3,923 s on 16 vCPUs (AMD EPYC).", "anneals by molecular dynamics, and relaxations with a learned potential, and not DFT (106 atoms): 85 s on one shared H100.", "relaxations with a learned potential, and not DFT, 2 runs (106 to 109 atoms): 1 to 2 s each on one shared H100.", "rev-vdW-DF2 relaxation of a slab in our DFT code, 11 runs (106 to 109 atoms): 100 to 2,284 s each on 16 vCPUs (AMD EPYC, Intel Xeon).", "rev-vdW-DF2 single point on a slab in our DFT code, with a search for lower electronic states, 4 runs (106 to 109 atoms): 32 to 604 s each on 16 vCPUs (AMD EPYC).", "a search for a fragment's poses with the learned potential PET-MAD (99 atoms): 795 s on 16 vCPUs (AMD EPYC).", "a search for a fragment's poses among spectators with the learned potential PET-MAD (109 atoms): 1,268 s on 16 vCPUs (Intel Xeon).", "r²SCAN+rVV10 single point on a slab in our DFT code, with a search for lower electronic states, 2 runs (106 to 109 atoms): 164 to 199 s each on 16 vCPUs (AMD EPYC).", "optB88-vdW single point on a slab in our DFT code, with a search for lower electronic states (106 atoms): 177 s on 16 vCPUs (Intel Xeon).", "RPBE single point on a slab in our DFT code, with a search for lower electronic states (106 atoms): 41 s on 16 vCPUs (AMD EPYC).", "rev-vdW-DF2 single point on a slab in our DFT code, with a search for lower electronic states (109 atoms): 392 s on 32 vCPUs (AMD EPYC).", "rev-vdW-DF2 force constants of an adsorbate by finite differences in our DFT code (109 atoms): 801 s on 16 vCPUs (AMD EPYC).", "optB88-vdW single point on a slab in our DFT code, with a search for lower electronic states (109 atoms): 557 s on 32 vCPUs (AMD EPYC).", "RPBE single point on a slab in our DFT code, with a search for lower electronic states (109 atoms): 407 s on 32 vCPUs (AMD EPYC)."]}